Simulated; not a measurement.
{"material": "NbAl₃ on AlGaAs₂(001)", "family": "metallic compounds on III–V and II–VI semiconductors", "design": {"semiconductor": "AlGaAs2", "face": "(001)", "contact": "NbAl3"}, "name": "NbAl₃ on AlGaAs₂(001)", "semiconductor": "AlGaAs2", "semiconductor_face": "(001)", "contact": "NbAl3", "contact_structure": "D0₂₂", "contact_space_group": "I4/mmm", "spin": "none, so any magnetic order is left out", "terminating_element": null, "segregated_element": null, "method": "Periodic cells of alternating semiconductor and contact, each with two interfaces and its own orientation of the contact, which takes the strain. The learned potential PET-MAD chose each cell's endings and arrangement. Our DFT code then relaxed all but the semiconductor's middle in r²SCAN (PAW, 480 eV). A barrier joins r²SCAN's Fermi level to the bulk's HSE06 band edges through the electrostatic potential in that middle, with spin–orbit coupling in the valence edge. It and the interface energy are means of the cell's two interfaces. The interface energy is against the bulk semiconductor and the strained contact, whose strain energy is the learned potential's, at the chemical potentials given, which are in the middle of any range that is left free, and against the pure element for any added atoms. That with no reservoir has each cell at the potentials that favour it least, of those that the two crystals allow with the difference between the two mixed elements held as given. A relaxation has settled once its forces are under 0.12 eV/Å and the next step promises under 0.03 eV, or once they are under 0.35 eV/Å and two steps have gained under 0.03 eV.", "check_against_measurements": {"summary": "This method failed its comparison with measurements on such contacts. Against 47 published barriers of cleanly laid contacts on III–V crystals, nearly all pure metals and two on an antimony-covered face, it was 0.30 eV off (root mean square), and 0.19 eV too low on average. The difference between two contacts on one crystal was 0.22 eV off, which is worse than the 0.17 eV of predicting none, though the difference between two semiconductors under one metal did beat that. These compounds, the ordered alloys and interface energies are unchecked. So these values are this method's, and aren't known to be a real contact's.", "properties": {}}, "notes": ["arsenic's chemical potential is against its layers as r²SCAN relaxed them, which lie much further apart than in grey arsenic", "every interface is clean and at 0 K; the search lets the outer 3 to 4 Å of each crystal mix, which for a reactive metal can take up most or all of the contact, as that may be only 11 Å thick", "the search is short and can miss the lowest arrangement, and the barriers have no image lowering or band bending", "the k-mesh is shifted to leave out the zone's centre, so states at a band's very edge aren't sampled; a negative barrier means that the Fermi level lies in the band, and its size is rough", "VASP supplied the band edges' small steps from the k-mesh to the true extrema, and the spin–orbit shift", "the two mixed elements' chemical potentials differ as the energies of formation of AlAs and GaAs do, or as nearly as the contact allows", "AlGaAs₂ is an ordered crystal, which stands for the alloy with equal parts", "a parent compound's calculated gap is 0.2 to 0.4 eV too narrow, so this crystal's is probably narrower than the real alloy's"], "caution": "Some of these results are doubtful; see the notes after them.", "electron_barrier_eV": 0.66, "hole_barrier_eV": 1.08, "hse06_band_gap_eV": 1.74, "interface_energy_J_per_m2": 1.32, "interface_energy_with_no_reservoir_J_per_m2": 1.38, "values_are": "means over the cells", "cells_without_a_result": 0, "barrier_standard_error_eV": 0.2, "barrier_standard_error_is": "from these cells' scatter", "chemical_potentials_against_the_elements_eV": {"Al": -0.49, "Ga": -0.15, "As": -0.75, "Nb": -0.44}, "cells": [{"contact_face": "(001)", "contact_strains_percent": [4.7, 4.7], "area_angstrom2": 64.5, "formula": "Al57As36Ga17Nb12", "electron_barrier_eV": 0.27, "hole_barrier_eV": 1.47, "interface_energy_J_per_m2": 1.22, "rough_electron_barriers_at_the_semiconductors_upper_and_lower_faces_from_the_field_in_its_middle_eV": [0.36, 0.19], "k_mesh": [4, 4, 1], "largest_force_eV_per_angstrom": 0.106, "relaxation_settled": true, "thickest_mixed_layer_angstrom": 0.0, "contact_atoms": 53, "contact_atoms_over_3.6_angstrom_from_the_semiconductors": 36, "structure_from_the_learned_potential": {"lattice_angstrom": [[8.029, 0.0, 0.0], [0.0, 8.029, 0.0], [-0.007, 3.99, 38.643]], "species": ["Al", "Al", "Al", "Al", "Nb", "Nb", "Nb", "Nb", "Ga", "Al", "Al", "Al", "Al", "Al", "Al", "As", "As", "As", "As", "Al", "Al", "Al", "Al", "As", "As", "As", "As", "Ga", "Ga", "Ga", "Ga", "As", "As", "As", "As", "Al", "Al", "Al", "Al", "As", "As", "As", "As", "Ga", "Ga", "Ga", "Ga", "As", "As", "As", "As", "Al", "Al", "Al", "Al", "As", "As", "As", "As", "Ga", "Ga", "Ga", "Ga", "As", "As", "As", "As", "Al", "Al", "Al", "Al", "As", "As", "As", "As", "Ga", "Ga", "Ga", "Ga", "As", "As", "As", "As", "Al", "Al", "Al", "Al", "Al", "Al", "Al", "Nb", "Nb", "Nb", "Nb", "Al", "Al", "Al", "Al", "Al", "Al", "Al", "Al", "Al", "Al", "Al", "Al", "Al", "Al", "Al", "Al", "Nb", "Nb", "Nb", "Nb", "Al", "Al", "Al", "Al", "Al", "Al", "Al", "Al"], "cartesian_positions_angstrom": [[6.028, 4.032, -15.244], [6.029, 8.032, -15.244], [2.014, 0.099, -15.192], [2.014, 3.938, -15.192], [4.085, 2.018, -15.101], [7.972, 2.018, -15.1], [-0.004, 6.031, -15.031], [4.028, 6.032, -15.032], [2.014, 6.034, -13.294], [6.028, 2.018, -13.242], [6.025, 6.031, -13.209], [3.952, 0.109, -13.058], [0.07, 3.93, -13.062], [3.952, 3.922, -13.061], [0.068, 0.103, -13.061], [2.008, 0.017, -11.411], [2.01, 4.01, -11.412], [6.024, 8.029, -11.406], [6.024, 4.03, -11.407], [2.011, 6.028, -9.97], [2.007, 2.015, -9.95], [6.023, 2.016, -9.882], [6.025, 6.03, -9.867], [3.993, 6.027, -8.526], [0.027, 6.026, -8.527], [3.999, 2.011, -8.526], [0.017, 2.012, -8.526], [8.03, 4.022, -7.086], [4.017, 4.022, -7.087], [4.017, 8.031, -7.086], [8.031, 8.031, -7.086], [6.024, 0.001, -5.675], [6.024, 4.015, -5.675], [2.01, 0.001, -5.676], [2.009, 4.015, -5.676], [6.022, 6.022, -4.256], [6.022, 2.007, -4.256], [2.007, 6.022, -4.256], [2.007, 2.007, -4.256], [0.0, 6.022, -2.844], [0.0, 2.007, -2.844], [4.015, 6.022, -2.844], [4.015, 2.007, -2.844], [0.0, 0.0, -1.422], [0.0, 4.015, -1.422], [4.015, 0.0, -1.422], [4.015, 4.015, -1.422], [6.022, 0.0, 0.0], [6.022, 4.015, 0.0], [2.007, 0.0, 0.0], [2.007, 4.015, 0.0], [6.022, 6.022, 1.411], [6.022, 2.007, 1.411], [2.007, 6.022, 1.411], [2.007, 2.007, 1.411], [0.0, 6.022, 2.822], [0.0, 2.007, 2.822], [4.015, 6.022, 2.822], [4.015, 2.007, 2.822], [0.0, 0.0, 4.245], [0.0, 4.015, 4.245], [4.015, 0.0, 4.245], [4.015, 4.015, 4.245], [6.022, -0.004, 5.678], [6.021, 4.011, 5.683], [2.009, -0.004, 5.678], [2.01, 4.01, 5.684], [6.021, 2.0, 7.077], [6.021, 6.022, 7.077], [2.004, 6.022, 7.077], [2.004, 2.0, 7.078], [4.012, 6.034, 8.515], [4.012, 1.98, 8.515], [8.027, 6.039, 8.505], [8.027, 1.972, 8.506], [8.029, 4.005, 9.85], [4.013, 4.007, 9.87], [4.014, 8.022, 9.952], [8.031, 8.019, 9.951], [6.03, 3.999, 11.42], [1.995, 3.998, 11.421], [6.024, 8.014, 11.436], [2.008, 8.014, 11.44], [5.932, 1.948, 13.069], [5.931, 6.051, 13.069], [2.093, 6.05, 13.071], [2.093, 1.949, 13.072], [8.028, 8.013, 13.209], [8.027, 3.998, 13.227], [4.013, 3.998, 13.247], [8.031, 6.027, 15.034], [8.032, 1.975, 15.035], [4.014, 5.946, 15.11], [4.015, 2.055, 15.11], [5.94, 8.015, 15.164], [2.09, 8.014, 15.164], [6.034, 4.0, 15.248], [1.996, 4.0, 15.248], [6.02, 1.989, 17.231], [6.019, 6.013, 17.23], [2.009, 1.989, 17.236], [2.01, 6.013, 17.235], [4.013, 8.015, 17.222], [4.012, 3.996, 17.248], [-0.002, 8.017, 17.21], [0.0, 3.998, 17.243], [4.011, 1.994, 19.331], [4.015, 6.007, 19.322], [0.003, 1.989, 19.322], [-0.001, 6.012, 19.313], [1.997, 3.998, 19.339], [2.006, 8.018, 19.327], [6.032, 3.993, 19.324], [6.022, 8.024, 19.312], [4.017, 4.004, 21.412], [4.017, 8.016, 21.407], [-0.003, 4.004, 21.41], [-0.002, 8.016, 21.406], [2.003, 1.992, 21.436], [2.005, 6.008, 21.415], [6.021, 1.992, 21.4], [6.022, 6.008, 21.397]]}, "structure_relaxed_in_r2scan": {"lattice_angstrom": [[8.029, 0.0, 0.0], [0.0, 8.029, 0.0], [-0.004, 3.988, 38.713]], "species": ["Al", "Al", "Al", "Al", "Nb", "Nb", "Nb", "Nb", "Ga", "Al", "Al", "Al", "Al", "Al", "Al", "As", "As", "As", "As", "Al", "Al", "Al", "Al", "As", "As", "As", "As", "Ga", "Ga", "Ga", "Ga", "As", "As", "As", "As", "Al", "Al", "Al", "Al", "As", "As", "As", "As", "Ga", "Ga", "Ga", "Ga", "As", "As", "As", "As", "Al", "Al", "Al", "Al", "As", "As", "As", "As", "Ga", "Ga", "Ga", "Ga", "As", "As", "As", "As", "Al", "Al", "Al", "Al", "As", "As", "As", "As", "Ga", "Ga", "Ga", "Ga", "As", "As", "As", "As", "Al", "Al", "Al", "Al", "Al", "Al", "Al", "Nb", "Nb", "Nb", "Nb", "Al", "Al", "Al", "Al", "Al", "Al", "Al", "Al", "Al", "Al", "Al", "Al", "Al", "Al", "Al", "Al", "Nb", "Nb", "Nb", "Nb", "Al", "Al", "Al", "Al", "Al", "Al", "Al", "Al"], "cartesian_positions_angstrom": [[6.027, 4.036, -15.291], [6.028, 8.031, -15.29], [2.012, 0.103, -15.233], [2.011, 3.934, -15.235], [4.078, 2.019, -15.141], [7.975, 2.018, -15.137], [-0.021, 6.03, -15.097], [4.047, 6.039, -15.1], [2.013, 6.034, -13.404], [6.027, 2.019, -13.299], [6.026, 6.033, -13.271], [3.948, 0.11, -13.076], [0.075, 3.929, -13.074], [3.948, 3.932, -13.083], [0.072, 0.103, -13.081], [2.009, 0.019, -11.403], [2.012, 4.006, -11.403], [6.024, 8.025, -11.398], [6.023, 4.03, -11.399], [2.009, 6.026, -9.977], [2.009, 2.012, -9.954], [6.023, 2.012, -9.874], [6.023, 6.027, -9.853], [3.991, 6.024, -8.508], [0.027, 6.024, -8.509], [3.999, 2.01, -8.509], [0.018, 2.009, -8.51], [8.032, 4.018, -7.089], [4.014, 4.018, -7.088], [4.014, 8.03, -7.088], [8.032, 8.03, -7.088], [6.023, -0.0, -5.672], [6.023, 4.016, -5.672], [2.008, 0.001, -5.668], [2.008, 4.014, -5.668], [6.022, 6.022, -4.256], [6.022, 2.007, -4.256], [2.007, 6.022, -4.256], [2.007, 2.007, -4.256], [0.0, 6.022, -2.844], [0.0, 2.007, -2.844], [4.015, 6.022, -2.844], [4.015, 2.007, -2.844], [0.0, 0.0, -1.422], [0.0, 4.015, -1.422], [4.015, 0.0, -1.422], [4.015, 4.015, -1.422], [6.022, 0.0, 0.0], [6.022, 4.015, 0.0], [2.007, 0.0, 0.0], [2.007, 4.015, 0.0], [6.022, 6.022, 1.411], [6.022, 2.007, 1.411], [2.007, 6.022, 1.411], [2.007, 2.007, 1.411], [0.0, 6.022, 2.822], [0.0, 2.007, 2.822], [4.015, 6.022, 2.822], [4.015, 2.007, 2.822], [0.0, 0.0, 4.245], [0.0, 4.015, 4.245], [4.015, 0.0, 4.245], [4.015, 4.015, 4.245], [6.021, -0.003, 5.657], [6.022, 4.011, 5.666], [2.008, -0.003, 5.657], [2.006, 4.011, 5.666], [6.024, 1.998, 7.07], [6.023, 6.024, 7.069], [2.003, 6.024, 7.07], [2.003, 1.998, 7.071], [4.013, 6.04, 8.473], [4.014, 1.977, 8.474], [8.028, 6.045, 8.477], [8.028, 1.971, 8.479], [8.028, 4.008, 9.845], [4.014, 4.008, 9.849], [4.014, 8.022, 9.943], [8.029, 8.021, 9.954], [6.023, 4.002, 11.431], [2.003, 4.003, 11.431], [6.024, 8.018, 11.433], [2.004, 8.015, 11.433], [5.934, 1.948, 13.083], [5.928, 6.057, 13.078], [2.097, 6.055, 13.084], [2.1, 1.946, 13.075], [8.029, 8.016, 13.268], [8.03, 4.003, 13.26], [4.015, 4.001, 13.277], [8.028, 6.014, 15.097], [8.034, 1.988, 15.094], [4.012, 5.953, 15.146], [4.015, 2.05, 15.143], [5.946, 8.016, 15.193], [2.084, 8.018, 15.193], [6.035, 4.002, 15.279], [1.995, 4.0, 15.28], [6.015, 1.985, 17.253], [6.014, 6.019, 17.252], [2.015, 1.983, 17.25], [2.016, 6.018, 17.261], [4.015, 8.018, 17.222], [4.014, 3.999, 17.256], [0.002, 8.019, 17.233], [0.001, 3.999, 17.266], [4.015, 1.991, 19.34], [4.011, 6.013, 19.342], [0.001, 1.991, 19.342], [0.004, 6.012, 19.344], [2.004, 3.993, 19.357], [2.002, 8.025, 19.355], [6.026, 4.002, 19.35], [6.03, 8.015, 19.349], [4.012, 4.007, 21.445], [4.014, 8.009, 21.439], [0.002, 4.007, 21.444], [0.003, 8.009, 21.45], [2.006, 1.993, 21.461], [2.006, 6.008, 21.469], [6.025, 1.993, 21.427], [6.026, 6.009, 21.441]]}}, {"contact_face": "(100)", "contact_strains_percent": [4.7, -6.4], "area_angstrom2": 64.5, "formula": "Al56As36Ga18Nb14", "electron_barrier_eV": 0.76, "hole_barrier_eV": 0.98, "interface_energy_J_per_m2": 1.18, "rough_electron_barriers_at_the_semiconductors_upper_and_lower_faces_from_the_field_in_its_middle_eV": [0.99, 0.53], "k_mesh": [4, 4, 1], "largest_force_eV_per_angstrom": 0.042, "relaxation_settled": true, "thickest_mixed_layer_angstrom": 0.2, "contact_atoms": 54, "contact_atoms_over_3.6_angstrom_from_the_semiconductors": 32, "structure_from_the_learned_potential": {"lattice_angstrom": [[8.029, 0.0, 0.0], [0.0, 8.029, 0.0], [-0.017, -0.015, 37.942]], "species": ["Al", "Al", "Al", "Al", "Nb", "Nb", "Al", "Al", "Ga", "Al", "Nb", "Nb", "Al", "Al", "Al", "Al", "As", "As", "As", "As", "Al", "Al", "Al", "Al", "As", "As", "As", "As", "Ga", "Ga", "Ga", "Ga", "As", "As", "As", "As", "Al", "Al", "Al", "Al", "As", "As", "As", "As", "Ga", "Ga", "Ga", "Ga", "As", "As", "As", "As", "Al", "Al", "Al", "Al", "As", "As", "As", "As", "Ga", "Ga", "Ga", "Ga", "As", "As", "As", "As", "Al", "Al", "Al", "Al", "As", "As", "As", "As", "Ga", "Ga", "Ga", "Ga", "As", "As", "As", "As", "Al", "Al", "Al", "Al", "Al", "Nb", "Nb", "Ga", "Nb", "Nb", "Al", "Al", "Al", "Al", "Al", "Al", "Al", "Al", "Nb", "Nb", "Al", "Al", "Al", "Al", "Al", "Al", "Nb", "Nb", "Al", "Al", "Al", "Al", "Al", "Al", "Nb", "Nb", "Al", "Al", "Al", "Al"], "cartesian_positions_angstrom": [[6.035, 0.011, -15.104], [6.035, 4.003, -15.106], [2.02, 8.035, -15.098], [2.02, 4.009, -15.098], [4.022, 6.021, -15.057], [0.018, 6.021, -15.056], [0.014, 2.007, -15.028], [4.029, 2.006, -15.028], [6.037, 6.018, -13.221], [2.022, 6.019, -13.188], [2.02, 2.006, -13.184], [6.034, 2.007, -13.181], [0.006, 8.023, -13.109], [4.034, 8.023, -13.11], [0.009, 4.017, -13.106], [4.035, 4.018, -13.107], [2.025, 4.067, -11.391], [2.018, 7.986, -11.392], [6.038, 4.053, -11.382], [6.032, 8.0, -11.383], [2.007, 2.012, -9.958], [6.022, 2.012, -9.948], [6.024, 6.03, -9.895], [2.009, 6.03, -9.88], [0.004, 2.012, -8.559], [4.013, 2.012, -8.559], [4.02, 6.026, -8.505], [8.03, 6.026, -8.505], [0.003, 0.02, -7.091], [4.015, 4.003, -7.091], [4.016, 0.02, -7.091], [0.002, 4.003, -7.091], [6.024, 0.004, -5.682], [6.024, 4.01, -5.682], [2.01, 0.003, -5.682], [2.009, 4.012, -5.681], [6.022, 6.022, -4.256], [6.022, 2.007, -4.256], [2.007, 6.022, -4.256], [2.007, 2.007, -4.256], [0.0, 6.022, -2.844], [0.0, 2.007, -2.844], [4.015, 6.022, -2.844], [4.015, 2.007, -2.844], [0.0, 0.0, -1.422], [0.0, 4.015, -1.422], [4.015, 0.0, -1.422], [4.015, 4.015, -1.422], [6.022, 0.0, 0.0], [6.022, 4.015, 0.0], [2.007, 0.0, 0.0], [2.007, 4.015, 0.0], [6.022, 6.022, 1.411], [6.022, 2.007, 1.411], [2.007, 6.022, 1.411], [2.007, 2.007, 1.411], [0.0, 6.022, 2.822], [0.0, 2.007, 2.822], [4.015, 6.022, 2.822], [4.015, 2.007, 2.822], [0.0, 0.0, 4.245], [0.0, 4.015, 4.245], [4.015, 0.0, 4.245], [4.015, 4.015, 4.245], [6.023, -0.003, 5.679], [6.024, 4.01, 5.677], [2.007, -0.003, 5.679], [2.006, 4.01, 5.677], [2.003, 6.017, 7.08], [6.023, 6.017, 7.08], [2.003, 2.005, 7.088], [6.021, 2.005, 7.089], [4.012, 6.018, 8.494], [8.028, 6.017, 8.508], [4.012, 2.004, 8.507], [8.027, 1.99, 8.519], [4.015, 4.018, 9.909], [8.029, 4.008, 9.911], [4.015, 8.018, 9.908], [8.029, 8.011, 9.938], [2.027, 0.036, 11.433], [6.002, 0.035, 11.432], [2.006, 3.956, 11.446], [6.021, 3.956, 11.447], [1.999, 6.03, 13.015], [6.03, 6.03, 13.015], [4.012, 3.959, 13.313], [8.027, 3.964, 13.315], [4.013, 0.032, 13.315], [6.034, 1.987, 13.335], [1.994, 1.987, 13.335], [8.028, 0.05, 13.445], [4.015, 6.009, 15.132], [8.03, 6.001, 15.148], [6.016, 4.025, 15.196], [2.008, 4.025, 15.196], [4.014, 2.0, 15.204], [6.002, 7.998, 15.222], [2.023, 7.997, 15.222], [8.028, 2.037, 15.23], [4.012, 8.012, 17.114], [8.027, 8.012, 17.105], [2.007, 1.993, 17.121], [6.016, 1.993, 17.121], [4.012, 4.007, 17.107], [8.026, 4.009, 17.118], [2.007, 6.005, 17.086], [6.019, 6.006, 17.085], [2.005, 4.001, 19.029], [6.018, 4.001, 19.029], [8.026, 6.007, 19.028], [4.013, 6.006, 19.029], [2.004, 8.014, 19.03], [6.02, 8.015, 19.03], [8.027, 1.992, 19.036], [4.011, 1.995, 19.036], [8.028, 8.018, 20.95], [4.009, 8.018, 20.95], [6.018, 1.991, 20.953], [2.003, 1.991, 20.957], [8.028, 3.997, 20.952], [4.009, 3.997, 20.953], [6.02, 6.007, 20.956], [2.005, 6.007, 20.954]]}, "structure_relaxed_in_r2scan": {"lattice_angstrom": [[8.029, 0.0, 0.0], [0.0, 8.029, 0.0], [-0.012, -0.015, 37.946]], "species": ["Al", "Al", "Al", "Al", "Nb", "Nb", "Al", "Al", "Ga", "Al", "Nb", "Nb", "Al", "Al", "Al", "Al", "As", "As", "As", "As", "Al", "Al", "Al", "Al", "As", "As", "As", "As", "Ga", "Ga", "Ga", "Ga", "As", "As", "As", "As", "Al", "Al", "Al", "Al", "As", "As", "As", "As", "Ga", "Ga", "Ga", "Ga", "As", "As", "As", "As", "Al", "Al", "Al", "Al", "As", "As", "As", "As", "Ga", "Ga", "Ga", "Ga", "As", "As", "As", "As", "Al", "Al", "Al", "Al", "As", "As", "As", "As", "Ga", "Ga", "Ga", "Ga", "As", "As", "As", "As", "Al", "Al", "Al", "Al", "Al", "Nb", "Nb", "Ga", "Nb", "Nb", "Al", "Al", "Al", "Al", "Al", "Al", "Al", "Al", "Nb", "Nb", "Al", "Al", "Al", "Al", "Al", "Al", "Nb", "Nb", "Al", "Al", "Al", "Al", "Al", "Al", "Nb", "Nb", "Al", "Al", "Al", "Al"], "cartesian_positions_angstrom": [[6.032, 0.016, -15.095], [6.033, 4.002, -15.095], [2.018, 8.035, -15.082], [2.017, 4.012, -15.082], [4.027, 6.023, -15.082], [0.008, 6.023, -15.082], [0.012, 2.009, -14.997], [4.023, 2.008, -14.997], [6.033, 6.023, -13.234], [2.018, 6.023, -13.186], [2.017, 2.009, -13.205], [6.032, 2.009, -13.202], [0.01, 8.028, -13.114], [4.026, 8.028, -13.114], [0.01, 4.019, -13.114], [4.026, 4.019, -13.114], [2.018, 4.129, -11.399], [2.016, 7.92, -11.401], [6.032, 4.1, -11.388], [6.03, 7.949, -11.39], [2.01, 2.009, -10.035], [6.025, 2.009, -10.006], [6.024, 6.025, -9.868], [2.01, 6.025, -9.839], [0.01, 2.009, -8.59], [4.01, 2.009, -8.59], [4.023, 6.024, -8.468], [8.025, 6.024, -8.468], [0.004, 0.028, -7.1], [4.015, 3.99, -7.099], [4.016, 0.028, -7.1], [0.003, 3.99, -7.099], [6.024, 0.012, -5.677], [6.024, 4.003, -5.677], [2.009, 0.01, -5.676], [2.009, 4.005, -5.675], [6.022, 6.022, -4.256], [6.022, 2.007, -4.256], [2.007, 6.022, -4.256], [2.007, 2.007, -4.256], [0.0, 6.022, -2.844], [0.0, 2.007, -2.844], [4.015, 6.022, -2.844], [4.015, 2.007, -2.844], [0.0, 0.0, -1.422], [0.0, 4.015, -1.422], [4.015, 0.0, -1.422], [4.015, 4.015, -1.422], [6.022, 0.0, 0.0], [6.022, 4.015, 0.0], [2.007, 0.0, 0.0], [2.007, 4.015, 0.0], [6.022, 6.022, 1.411], [6.022, 2.007, 1.411], [2.007, 6.022, 1.411], [2.007, 2.007, 1.411], [0.0, 6.022, 2.822], [0.0, 2.007, 2.822], [4.015, 6.022, 2.822], [4.015, 2.007, 2.822], [0.0, 0.0, 4.245], [0.0, 4.015, 4.245], [4.015, 0.0, 4.245], [4.015, 4.015, 4.245], [6.022, -0.002, 5.663], [6.024, 4.009, 5.662], [2.007, -0.002, 5.663], [2.005, 4.009, 5.662], [2.005, 6.017, 7.077], [6.023, 6.017, 7.077], [2.005, 2.004, 7.092], [6.023, 2.004, 7.092], [4.014, 6.017, 8.478], [8.029, 6.023, 8.49], [4.014, 2.002, 8.506], [8.029, 1.993, 8.519], [4.014, 4.024, 9.916], [8.029, 4.022, 9.917], [4.014, 8.01, 9.918], [8.029, 8.008, 9.952], [2.032, 0.032, 11.429], [5.997, 0.032, 11.429], [2.007, 3.951, 11.448], [6.022, 3.951, 11.448], [2.004, 6.027, 13.014], [6.023, 6.028, 13.014], [4.014, 3.945, 13.362], [8.028, 3.957, 13.359], [4.014, 0.047, 13.363], [6.036, 1.986, 13.348], [1.991, 1.986, 13.348], [8.028, 0.083, 13.5], [4.014, 6.01, 15.14], [8.028, 6.004, 15.15], [6.018, 4.021, 15.203], [2.009, 4.021, 15.203], [4.013, 2.0, 15.205], [6.002, 8.002, 15.227], [2.025, 8.002, 15.226], [8.028, 2.056, 15.235], [4.013, 8.013, 17.12], [8.028, 8.016, 17.108], [2.009, 1.995, 17.134], [6.018, 1.995, 17.135], [4.013, 4.005, 17.11], [8.028, 4.011, 17.124], [2.006, 6.005, 17.091], [6.021, 6.005, 17.092], [2.008, 3.992, 19.033], [6.019, 3.993, 19.034], [8.03, 6.009, 19.03], [4.012, 6.008, 19.031], [2.005, 8.024, 19.03], [6.021, 8.023, 19.031], [8.028, 1.993, 19.047], [4.013, 1.996, 19.047], [8.03, 8.022, 20.954], [4.011, 8.022, 20.953], [6.021, 1.994, 20.961], [2.006, 1.994, 20.965], [8.03, 3.995, 20.954], [4.011, 3.995, 20.955], [6.021, 6.009, 20.935], [2.006, 6.009, 20.937]]}}, {"contact_face": "(110)", "contact_strains_percent": [4.7, -0.7], "area_angstrom2": 96.7, "formula": "Al80As48Ga32Nb20", "electron_barrier_eV": 0.94, "hole_barrier_eV": 0.8, "interface_energy_J_per_m2": 1.58, "k_mesh": [6, 2, 1], "largest_force_eV_per_angstrom": 0.075, "relaxation_settled": true, "thickest_mixed_layer_angstrom": 0.0, "contact_atoms": 76, "contact_atoms_over_3.6_angstrom_from_the_semiconductors": 44, "structure_from_the_learned_potential": {"lattice_angstrom": [[4.015, 4.015, 0.0], [-12.044, 12.044, 0.0], [-2.236, 4.542, 37.257]], "species": ["Al", "Nb", "Al", "Al", "Nb", "Al", "Nb", "Nb", "Al", "Al", "Al", "Al", "Al", "Al", "Al", "Al", "Nb", "Al", "Nb", "Al", "Nb", "Nb", "Al", "Ga", "Ga", "As", "Ga", "Ga", "Ga", "Ga", "Ga", "As", "As", "As", "As", "As", "Al", "Al", "Al", "Al", "Al", "Al", "As", "As", "As", "As", "As", "As", "Ga", "Ga", "Ga", "Ga", "Ga", "Ga", "As", "As", "As", "As", "As", "As", "Al", "Al", "Al", "Al", "Al", "Al", "As", "As", "As", "As", "As", "As", "Ga", "Ga", "Ga", "Ga", "Ga", "Ga", "As", "As", "As", "As", "As", "As", "Al", "Al", "Al", "Al", "Al", "Al", "As", "As", "As", "As", "As", "As", "Ga", "Ga", "Ga", "Ga", "Ga", "Ga", "As", "As", "As", "As", "As", "As", "Al", "Al", "Al", "Al", "Al", "Al", "As", "As", "As", "As", "As", "As", "Ga", "Ga", "Ga", "Ga", "Al", "Al", "Ga", "Ga", "Al", "Al", "Ga", "Al", "Nb", "Al", "Al", "Al", "Nb", "Nb", "Al", "Nb", "Al", "Al", "Al", "Al", "Al", "Al", "Al", "Al", "Al", "Al", "Al", "Al", "Nb", "Nb", "Nb", "Nb", "Al", "Al", "Al", "Al", "Al", "Al", "Al", "Al", "Al", "Al", "Al", "Al", "Nb", "Nb", "Nb", "Nb", "Al", "Al", "Al", "Al", "Al", "Al", "Al", "Al"], "cartesian_positions_angstrom": [[-10.445, 11.916, -16.789], [-8.444, 13.928, -16.802], [-5.428, 10.921, -16.71], [0.592, 4.834, -16.743], [-1.431, 2.858, -16.769], [-4.455, 5.855, -16.664], [-7.435, 8.912, -16.695], [-2.431, 7.864, -16.683], [3.078, 4.36, -15.458], [0.054, 7.306, -15.431], [-7.934, 11.483, -15.429], [-1.942, 5.295, -15.39], [-2.957, 10.376, -15.358], [-4.988, 8.386, -15.316], [-5.986, 13.46, -15.33], [1.114, 2.34, -15.348], [-10.406, 11.952, -14.098], [-1.427, 2.766, -14.084], [-5.48, 10.972, -14.019], [-8.433, 14.022, -14.043], [0.526, 4.808, -14.024], [-4.536, 5.684, -13.956], [-2.481, 7.602, -13.97], [-7.764, 9.218, -13.895], [3.4, 4.573, -12.866], [0.222, 7.2, -12.858], [-3.084, 10.762, -12.794], [-4.667, 8.507, -12.717], [-8.02, 11.672, -12.73], [-2.1, 5.27, -12.619], [-0.671, 3.36, -11.707], [-2.122, 8.626, -11.62], [-5.962, 11.95, -11.472], [-10.151, 11.918, -11.42], [1.711, 3.928, -11.279], [-6.204, 8.122, -10.949], [-1.967, 6.232, -10.25], [-6.042, 13.954, -10.014], [-1.922, 1.987, -9.978], [-10.041, 13.905, -9.949], [-6.124, 10.204, -9.783], [-5.986, 6.126, -9.685], [-0.007, 6.118, -8.686], [-3.854, 6.038, -8.563], [-8.031, 14.014, -8.554], [0.022, 1.928, -8.494], [-8.138, 10.058, -8.45], [-4.059, 10.046, -8.43], [-0.001, 4.051, -7.199], [-3.955, 4.021, -7.134], [-3.986, 8.015, -7.066], [-8.041, 16.012, -7.068], [-8.084, 12.059, -7.061], [-8.043, 8.045, -7.035], [-6.055, 12.045, -5.654], [-10.064, 12.042, -5.639], [-1.956, 8.036, -5.684], [-6.008, 8.023, -5.659], [1.974, 4.016, -5.697], [-1.97, 4.016, -5.698], [-6.022, 10.037, -4.256], [-10.037, 10.037, -4.256], [-2.007, 6.022, -4.256], [-6.022, 6.022, -4.256], [2.007, 2.007, -4.256], [-2.007, 2.007, -4.256], [-4.015, 10.037, -2.844], [-8.029, 10.037, -2.844], [0.0, 6.022, -2.844], [-4.015, 6.022, -2.844], [-8.029, 14.051, -2.844], [0.0, 2.007, -2.844], [-8.029, 8.029, -1.422], [-8.029, 12.044, -1.422], [-4.015, 4.015, -1.422], [-4.015, 8.029, -1.422], [0.0, 0.0, -1.422], [0.0, 4.015, -1.422], [-6.022, 12.044, 0.0], [-10.037, 12.044, 0.0], [-2.007, 8.029, 0.0], [-6.022, 8.029, 0.0], [2.007, 4.015, 0.0], [-2.007, 4.015, 0.0], [-6.022, 10.037, 1.411], [-10.037, 10.037, 1.411], [-2.007, 6.022, 1.411], [-6.022, 6.022, 1.411], [2.007, 2.007, 1.411], [-2.007, 2.007, 1.411], [-4.015, 10.037, 2.822], [-8.029, 10.037, 2.822], [0.0, 6.022, 2.822], [-4.015, 6.022, 2.822], [-8.029, 14.051, 2.822], [0.0, 2.007, 2.822], [-8.029, 8.029, 4.245], [-8.029, 12.044, 4.245], [-4.015, 4.015, 4.245], [-4.015, 8.029, 4.245], [0.0, 0.0, 4.245], [0.0, 4.015, 4.245], [-6.014, 12.011, 5.64], [-10.057, 12.03, 5.649], [-1.994, 8.074, 5.689], [-6.029, 8.027, 5.723], [2.006, 3.992, 5.716], [-1.997, 4.01, 5.66], [-6.081, 14.012, 7.004], [-1.984, 6.032, 7.038], [1.973, 6.033, 7.093], [-6.136, 10.063, 7.105], [-9.993, 13.993, 7.111], [-5.897, 6.042, 7.181], [-4.053, 9.972, 8.434], [-0.008, 1.933, 8.496], [-0.049, 6.243, 8.496], [-7.971, 13.697, 8.503], [-8.21, 10.29, 8.529], [-3.81, 6.026, 8.676], [-7.7, 8.151, 9.435], [-0.099, 4.179, 9.703], [-7.917, 15.728, 9.741], [-3.096, 8.089, 9.908], [-0.959, 6.821, 10.949], [-9.012, 10.931, 11.004], [-3.223, 4.902, 10.993], [-7.159, 12.973, 11.088], [-4.279, 10.03, 11.145], [-0.073, 1.928, 11.17], [-6.086, 7.94, 11.196], [1.962, 3.901, 11.219], [-1.792, 9.264, 12.311], [-4.678, 12.526, 12.289], [-9.58, 13.453, 12.308], [1.397, 6.394, 12.276], [-0.636, 4.396, 12.358], [-7.572, 15.495, 12.399], [-3.772, 7.25, 12.373], [-6.645, 10.478, 12.491], [-1.174, 6.882, 13.706], [-9.14, 10.946, 13.775], [-3.192, 4.867, 13.73], [-6.212, 7.899, 13.778], [-4.191, 9.906, 13.799], [-7.154, 12.95, 13.818], [-0.12, 1.895, 13.806], [1.895, 3.901, 13.795], [-7.638, 15.436, 15.12], [-0.641, 4.401, 15.073], [-1.676, 9.39, 15.053], [-6.666, 10.419, 15.15], [1.365, 6.41, 15.078], [-3.68, 7.39, 15.089], [-4.661, 12.428, 15.118], [-9.664, 13.439, 15.134], [-0.133, 1.896, 16.483], [-1.156, 6.905, 16.427], [-6.182, 7.901, 16.458], [-7.164, 12.934, 16.503], [1.871, 3.897, 16.464], [-3.167, 4.902, 16.419], [-4.17, 9.918, 16.48], [-9.174, 10.917, 16.486], [-9.665, 13.431, 17.851], [1.369, 6.408, 17.779], [-3.66, 7.393, 17.787], [-4.668, 12.42, 17.845], [-0.643, 4.405, 17.78], [-1.663, 9.408, 17.793], [-6.674, 10.412, 17.864], [-7.661, 15.445, 17.83], [1.871, 3.904, 19.149], [-3.162, 4.903, 19.118], [-4.173, 9.913, 19.175], [-9.178, 10.929, 19.195], [-0.135, 1.898, 19.196], [-1.148, 6.908, 19.152], [-6.174, 7.898, 19.15], [-7.173, 12.929, 19.223]]}, "structure_relaxed_in_r2scan": {"lattice_angstrom": [[4.015, 4.015, 0.0], [-12.044, 12.044, 0.0], [-2.24, 4.617, 37.214]], "species": ["Al", "Nb", "Al", "Al", "Nb", "Al", "Nb", "Nb", "Al", "Al", "Al", "Al", "Al", "Al", "Al", "Al", "Nb", "Al", "Nb", "Al", "Nb", "Nb", "Al", "Ga", "Ga", "As", "Ga", "Ga", "Ga", "Ga", "Ga", "As", "As", "As", "As", "As", "Al", "Al", "Al", "Al", "Al", "Al", "As", "As", "As", "As", "As", "As", "Ga", "Ga", "Ga", "Ga", "Ga", "Ga", "As", "As", "As", "As", "As", "As", "Al", "Al", "Al", "Al", "Al", "Al", "As", "As", "As", "As", "As", "As", "Ga", "Ga", "Ga", "Ga", "Ga", "Ga", "As", "As", "As", "As", "As", "As", "Al", "Al", "Al", "Al", "Al", "Al", "As", "As", "As", "As", "As", "As", "Ga", "Ga", "Ga", "Ga", "Ga", "Ga", "As", "As", "As", "As", "As", "As", "Al", "Al", "Al", "Al", "Al", "Al", "As", "As", "As", "As", "As", "As", "Ga", "Ga", "Ga", "Ga", "Al", "Al", "Ga", "Ga", "Al", "Al", "Ga", "Al", "Nb", "Al", "Al", "Al", "Nb", "Nb", "Al", "Nb", "Al", "Al", "Al", "Al", "Al", "Al", "Al", "Al", "Al", "Al", "Al", "Al", "Nb", "Nb", "Nb", "Nb", "Al", "Al", "Al", "Al", "Al", "Al", "Al", "Al", "Al", "Al", "Al", "Al", "Nb", "Nb", "Nb", "Nb", "Al", "Al", "Al", "Al", "Al", "Al", "Al", "Al"], "cartesian_positions_angstrom": [[-10.413, 11.863, -16.775], [-8.41, 13.875, -16.788], [-5.417, 10.866, -16.681], [0.628, 4.766, -16.728], [-1.405, 2.791, -16.75], [-4.449, 5.793, -16.628], [-7.411, 8.846, -16.679], [-2.426, 7.784, -16.658], [3.136, 4.313, -15.447], [0.074, 7.256, -15.42], [-7.924, 11.423, -15.426], [-1.898, 5.249, -15.375], [-2.931, 10.307, -15.309], [-4.975, 8.333, -15.261], [-5.961, 13.416, -15.318], [1.129, 2.277, -15.319], [-10.361, 11.899, -14.102], [-1.438, 2.78, -14.093], [-5.472, 10.914, -14.006], [-8.459, 14.014, -14.048], [0.613, 4.748, -14.014], [-4.507, 5.606, -13.922], [-2.449, 7.556, -13.93], [-7.714, 9.173, -13.893], [3.425, 4.597, -12.856], [0.209, 7.151, -12.843], [-3.121, 10.73, -12.742], [-4.62, 8.426, -12.656], [-7.978, 11.776, -12.717], [-2.011, 5.26, -12.578], [-0.68, 3.258, -11.734], [-2.134, 8.678, -11.559], [-5.924, 11.98, -11.459], [-10.164, 11.919, -11.419], [1.666, 3.942, -11.319], [-6.248, 8.166, -10.95], [-1.98, 6.336, -10.262], [-6.085, 13.96, -9.998], [-1.949, 1.961, -9.977], [-10.047, 13.925, -9.978], [-6.144, 10.233, -9.785], [-6.001, 6.195, -9.671], [-0.02, 6.131, -8.668], [-3.86, 6.066, -8.558], [-8.062, 14.019, -8.535], [0.018, 1.934, -8.496], [-8.162, 10.066, -8.449], [-4.079, 10.056, -8.425], [-0.007, 4.058, -7.196], [-3.96, 4.043, -7.132], [-3.995, 8.03, -7.061], [-8.047, 16.025, -7.068], [-8.104, 12.058, -7.056], [-8.061, 8.05, -7.037], [-6.07, 12.05, -5.654], [-10.077, 12.044, -5.634], [-1.962, 8.042, -5.683], [-6.022, 8.027, -5.659], [1.97, 4.017, -5.696], [-1.975, 4.017, -5.695], [-6.022, 10.037, -4.256], [-10.037, 10.037, -4.256], [-2.007, 6.022, -4.256], [-6.022, 6.022, -4.256], [2.007, 2.007, -4.256], [-2.007, 2.007, -4.256], [-4.015, 10.037, -2.844], [-8.029, 10.037, -2.844], [0.0, 6.022, -2.844], [-4.015, 6.022, -2.844], [-8.029, 14.051, -2.844], [0.0, 2.007, -2.844], [-8.029, 8.029, -1.422], [-8.029, 12.044, -1.422], [-4.015, 4.015, -1.422], [-4.015, 8.029, -1.422], [0.0, 0.0, -1.422], [0.0, 4.015, -1.422], [-6.022, 12.044, 0.0], [-10.037, 12.044, 0.0], [-2.007, 8.029, 0.0], [-6.022, 8.029, 0.0], [2.007, 4.015, 0.0], [-2.007, 4.015, 0.0], [-6.022, 10.037, 1.411], [-10.037, 10.037, 1.411], [-2.007, 6.022, 1.411], [-6.022, 6.022, 1.411], [2.007, 2.007, 1.411], [-2.007, 2.007, 1.411], [-4.015, 10.037, 2.822], [-8.029, 10.037, 2.822], [0.0, 6.022, 2.822], [-4.015, 6.022, 2.822], [-8.029, 14.051, 2.822], [0.0, 2.007, 2.822], [-8.029, 8.029, 4.245], [-8.029, 12.044, 4.245], [-4.015, 4.015, 4.245], [-4.015, 8.029, 4.245], [0.0, 0.0, 4.245], [0.0, 4.015, 4.245], [-6.022, 12.009, 5.644], [-10.054, 12.024, 5.643], [-1.997, 8.065, 5.672], [-6.026, 8.027, 5.704], [2.001, 4.0, 5.694], [-2.001, 4.013, 5.652], [-6.083, 14.012, 7.023], [-2.002, 6.03, 7.046], [1.959, 6.033, 7.088], [-6.14, 10.048, 7.11], [-9.991, 14.003, 7.089], [-5.892, 6.035, 7.153], [-4.025, 9.989, 8.395], [-0.011, 1.962, 8.454], [-0.056, 6.245, 8.498], [-7.996, 13.731, 8.504], [-8.204, 10.241, 8.55], [-3.848, 5.962, 8.66], [-7.866, 8.124, 9.6], [-0.149, 4.176, 9.706], [-7.921, 15.778, 9.729], [-3.225, 8.042, 9.85], [-0.994, 6.848, 10.954], [-9.029, 10.958, 11.017], [-3.196, 4.869, 11.05], [-7.195, 12.989, 11.121], [-4.21, 10.016, 11.19], [-0.082, 1.928, 11.163], [-6.003, 7.935, 11.216], [1.949, 3.903, 11.208], [-1.709, 9.332, 12.339], [-4.717, 12.562, 12.288], [-9.601, 13.455, 12.263], [1.398, 6.389, 12.238], [-0.658, 4.403, 12.367], [-7.561, 15.472, 12.4], [-3.657, 7.256, 12.371], [-6.634, 10.47, 12.46], [-1.152, 6.896, 13.699], [-9.115, 10.965, 13.776], [-3.166, 4.874, 13.746], [-6.182, 7.922, 13.774], [-4.161, 9.928, 13.796], [-7.124, 12.958, 13.808], [-0.103, 1.901, 13.791], [1.907, 3.908, 13.785], [-7.622, 15.447, 15.115], [-0.63, 4.417, 15.073], [-1.649, 9.406, 15.058], [-6.647, 10.434, 15.131], [1.38, 6.422, 15.056], [-3.661, 7.406, 15.085], [-4.639, 12.439, 15.109], [-9.643, 13.447, 15.104], [-0.112, 1.904, 16.462], [-1.143, 6.914, 16.419], [-6.166, 7.915, 16.459], [-7.141, 12.94, 16.497], [1.894, 3.908, 16.448], [-3.147, 4.915, 16.417], [-4.153, 9.928, 16.472], [-9.149, 10.925, 16.482], [-9.653, 13.449, 17.83], [1.39, 6.423, 17.76], [-3.641, 7.406, 17.772], [-4.657, 12.427, 17.834], [-0.618, 4.418, 17.757], [-1.646, 9.42, 17.776], [-6.664, 10.418, 17.841], [-7.639, 15.454, 17.813], [1.894, 3.915, 19.124], [-3.135, 4.912, 19.098], [-4.162, 9.918, 19.16], [-9.165, 10.932, 19.193], [-0.109, 1.911, 19.166], [-1.123, 6.92, 19.133], [-6.166, 7.905, 19.14], [-7.158, 12.934, 19.217]]}}], "notes_on_the_results": {"notes": ["the search could add or remove atoms at the chemical potentials given, as if from a reservoir, and the interface energy includes what that gained; had the two crystals been their only source, with pure elements left over or the alloy's proportions shifted, the same cells would give 1.38 J/m², or less if those elements reacted in turn", "along (001) this ordered alloy is a stack of pure planes, and the search tried only three of each face's four endings, so which parent compound's layer meets the contact, and a surplus of up to a plane, may come from that limit or from only a slight preference"]}, "run_times": ["structure search with the learned potential PET-MAD, 6 runs (117 to 180 atoms): 488 to 805 s each on 16 vCPUs (AMD EPYC).", "r²SCAN relaxation in our DFT code, 3 runs (122 to 180 atoms): 69 to 636 s each on 16 vCPUs (AMD EPYC, Intel Xeon).", "r²SCAN single point in our DFT code (122 atoms): 449 s on 16 vCPUs (AMD EPYC).", "r²SCAN single point in our DFT code (124 atoms): 136 s on 16 vCPUs (AMD EPYC).", "r²SCAN single point in our DFT code (180 atoms): 132 s on 60 vCPUs (Intel Xeon)."]}